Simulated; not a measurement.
{"formula": "CaCuScTe3", "space_group": "P2_1/m", "property": "refractive index and optical absorption", "method": {"name": "r²SCAN+rVV10 by independent particles, moved to HSE06's gap, without excitons, local fields, phonons or spin–orbit coupling", "program": "dft", "known_error": "In our tests on 54 crystals with direct gaps over 1.2 eV, it missed the refractive index measured below the gap by 3% on average, while Abbe numbers were about a quarter too high, and absorption near the edge was often only half the measured."}, "notes": ["The onsets share the error of HSE06's gap. In our tests on 80 compounds of Cu or Ag, HSE06 missed the measured gap by 0.35 eV on average, and was usually too narrow.", "The remaining notes are on the crystal's structure and ground state.", "r²SCAN+rVV10 puts Cu's and Ag's filled d levels too high, so such a compound's gap is typically 0.6 to 1.1 eV too narrow, and can close.", "With spin–orbit coupling a gap in r²SCAN+rVV10 is usually too narrow, so it needn't be nearer the real one than the gap without."], "caution": "Some of these results are doubtful; see the notes after them.", "values": {"refractive_index_at_long_wavelengths": 3.05, "electronic_permittivity": 9.32, "refractive_index_at_589_nm": 3.82, "refractive_index_at_589_nm_by_polarisation": {"at 36° from a": 3.39, "along b": 3.78, "at 49° from c": 4.25}, "birefringence_at_long_wavelengths": 0.194, "birefringence_at_589_nm": 0.856, "abbe_number": null, "onset_of_direct_absorption_at_1_per_μm_eV": 1.44, "onset_above_band_gap_eV": 0.58, "onset_of_direct_absorption_at_10_per_μm_eV": 2.21, "direct_absorption_at_589_nm_per_μm": 5.4, "efficiency_of_an_ideal_solar_cell_0.5_μm_thick_by_direct_absorption_percent": 17.9}, "structure": {"cell": {"a": 8.273, "b": 4.133, "c": 9.711, "beta": 103.53}, "sites": [["Ca", "2e", 0.2006, 0.25, 0.2726], ["Cu", "2e", 0.0729, 0.25, 0.5797], ["Sc", "2e", 0.6774, 0.25, 0.1672], ["Te", "2e", 0.0851, 0.25, 0.8542], ["Te", "2e", 0.5767, 0.25, 0.851], ["Te", "2e", 0.7453, 0.25, 0.4716]], "relaxed_in": "r²SCAN+rVV10", "starting_structure": "a calculated one from the Alexandria database"}, "ground_state": {"method": "r²SCAN+rVV10", "program": "dft", "energy_above_hull_meV_per_atom": 10, "magnetic_order": "none"}, "notes_on_the_results": {"notes": ["Every transition is moved up by 0.48 eV, which makes the least direct gap 0.89 eV, as in HSE06. The band gap in HSE06 is 0.86 eV, and without phonons nothing is absorbed between the two.", "The transition across r²SCAN+rVV10's least direct gap, at Γ, is forbidden or nearly so: its Kane energy 2|p|²/m is under 0.01 eV. The first transition at that point whose mean Kane energy is 1 eV or more lies 1.17 eV higher.", "Direct absorption that is under 1 per μm, but can still matter in a thick piece, begins at the least direct gap of 0.89 eV.", "Some polarisation reaches 1 per μm at 1.18 eV, and at 1.70 eV all of them do, a spread of 0.52 eV. The first polarisation lies along b and the last at 25° from a, 90° apart.", "Up to 8 eV, the mean ε₂, smoothed, has peaks of 9.6 at 2.8 eV, 9.8 at 4.1 eV and 10 at 5.1 eV.", "Light of 589 nm lies above the direct gap, so the index there is the real part of a complex one, which we haven't tested and which can change fast with the wavelength. The mean index rises by 0.2883 from 656 to 486 nm, for an Abbe number of 9.8, which doesn't count, since the crystal absorbs at or near those wavelengths.", "Sunlight (AM1.5G) offers 52.1 mA/cm² above the band gap of 0.86 eV, of which a film 500 nm thick on a mirror, with no reflection at its front, absorbs 34.5. With only the radiative loss of a perfect absorber with that gap, a film's efficiency would be 17.9%. That is as uncertain as the absorption near the edge.", "The shift exceeds the gap that it corrects, so the strength of the absorption near the edge is uncertain. If p, d or f levels of Te form a band edge, spin–orbit coupling mixes them, which can brighten a weak or forbidden transition, though not one that parity forbids, and can shrink the spread between polarisations.", "Spin–orbit coupling, which is left out, narrows the least direct gap by 0.18 eV, and may move the onsets by as much. The absorption at 589 nm could then be much stronger."]}, "run_times": {"this_property": ["HSE06 single point with band energies (12 atoms, 48 k-points, bands at 3 k-points): 47 s on 16 vCPUs (AMD EPYC).", "HSE06 single point (12 atoms, 48 k-points): 2.5 min on 16 vCPUs (AMD EPYC).", "r²SCAN+rVV10 single point with independent-particle optics, 2 runs (12 atoms, 100 k-points): 21 s (1 k-point for the optics, 36 empty bands) and 3.8 min (79 empty bands) on 16 vCPUs (AMD EPYC).", "Together these used 2.0 vCPU-hours."]}}